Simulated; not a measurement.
{"step": "Si3H8* → SiH3SiHSiH3* + H*", "covered_by": "F*, 8 in the cell, or 5.1 a nm²", "face": "IrSi(011)", "about": "Part of a network of reactions for the thermal atomic layer deposition of IrSi on itself. The slab was cut from the crystal at rev-vdW-DF2's lattice (a = 5.556, b = 3.295, c = 6.265 Å), and is 7.4 Å thick, with its lowest 50% of atoms held and Si outermost. In rev-vdW-DF2 it had the lowest surface energy, by only 1 to 3%, of 38 endings of 9 low-index faces that aren't polar, each in its smallest cell, at chemical potentials midway between those of the film's equilibria with its two neighbouring solids. In rev-vdW-DF2's tests of this slab with Cl, CO and an adatom, a finer k-mesh than the energies' moved an energy of adsorption by up to 0.03 eV (1.6%), and more held layers by 0.07 eV (4.1%), where the percentages are of those energies' mean size.", "method": "Plane-wave PAW DFT in our DFT code. rev-vdW-DF2 made the structures and vibrations, from starts that learned potentials proposed, and r²SCAN+rVV10, optB88-vdW and RPBE are single points on those structures. optB88-vdW is close kin to rev-vdW-DF2, so their agreement shows little. RPBE has no dispersion, so it binds large fragments too weakly, to the slab and to each other. A star marks what is adsorbed. Energies are electronic, with no zero-point energy unless they say so. PET-MAD ran with D3 dispersion. The slab is Ir48Si48, with its lowest 48 atoms held, in a cell of 1.57 nm² by 25 Å, with a dipole correction. Its k-mesh is 2×2 shifted for structures and 2×2 shifted for energies, which are extrapolated from a Gaussian smearing of 0.2 eV. Each energy had a search for lower electronic states. rev-vdW-DF2's also tested for a magnet, and the other methods have spin only where it found one. In a bond or a structure the slab's atoms are marked (s) and the layer's (l), and z is from the slab's highest atom under the layer alone. Atoms count as bonded within 1.22 times the sum of their covalent radii plus 0.1 Å, and hollows of different stacking aren't told apart. Wavenumbers are with the slab held still, so by the reduced mass the stretch of a bond to one of its atoms is too low, by up to about half where that atom is much the lighter. The layer is held still too, so the stretch of a heavy atom's bond to one of its light atoms can be several times too low. The layer's copies are spectators, and whatever the equation names is added to them. Every structure has that same count, which stay whole on the slab but are arranged anew, and its energy is taken against the layer alone, as its own search arranged it, which needn't be the lowest way. What is added can squeeze the spectators into the rest of a small cell, which can cost more than on a wide face at this coverage. Only a metal atom that is added, bare or in a complex, may bond to spectators, and not if one of its ligands is their like. Any other bond to one counts as another species, and so as another step. Whether such a layer would form, or last at a process's temperature, isn't tested here. Each reactant and product is at its lowest found, in a cell of its own with the whole layer. But Si3H8* was sought by landing the free molecule, so a lower form may lie behind a barrier. A path may pass through such a form, and the values still count from the given one.", "the_layer_alone_in_rev-vdW-DF2": {"copies_by_their_bonds": {"F to 1 Si": 8}}, "search": "The learned potential PET-MAD began 18 scans and 40 guesses with the bonds half made, tried tops in 64 further arrangements of the spectators, and refined the lowest. DFT tried 1 of its lowest paths, and a lower one may exist. Moves between sites, of the spectators too, are taken to be faster than the step.", "known_errors": ["Against 15 barriers of small molecules on Ru, Rh, Ir and NiAl, derived from measurements (three are those of functionals that match molecular beams, one of them RPBE), the mean absolute error was 0.41 eV (46% of the mean size) in rev-vdW-DF2, 0.50 (55%) in r²SCAN+rVV10, 0.35 (39%) in optB88-vdW and 0.16 (18%) in RPBE. On average rev-vdW-DF2 put the 7 from the gas 0.56 eV (77%) too low, the 5 splittings on the surface 0.29 eV (31%) too low and the 3 recombinations 0.28 eV (22%) too high. In rev-vdW-DF2, 29 differences between them of over 0.2 eV (0.87 on average) were 58% off, and 86% had the right sign. So rev-vdW-DF2 missed our pass mark (0.2 eV and 25%, with differences under 50% off and 85% right in sign). RPBE met it. Trends between faces are barely tested. No measured case had a halogen, a precursor or a large ligand, or was on Mo or a silicide.", "That check is of clean faces. Among spectators only two values were checked, water's binding among O on Ru and CO's barrier to burning among O on Rh (with 0.44 of a layer, against the measured 0.5), and the mean absolute error was 0.18 eV (20% of the mean size) in rev-vdW-DF2, 0.33 (37%) in r²SCAN+rVV10, 0.18 (21%) in optB88-vdW and 0.27 (30%) in RPBE. These are too few for a pass.", "A lower arrangement may exist. A fragment that is no step's reactant has seldom had such a start.", "Of 161 random states and tops on covered faces, a search twice as long from another seed found one lower by over 0.1 eV for 29 (18%), by 1.12 eV at most, and only a higher one for 25. It found one for 1 of the 2 that had none.", "In 14 random cases with no spin in the narrower cells, VASP's r²SCAN+rVV10 gave the saddles' heights over their two ends within 0.008 eV of this program's on average (1.0% of their mean size), and 0.04 eV at worst."], "outcome": "The top is a saddle that was converged on DFT's forces, with a negative curvature along its mode. DFT relaxations from its two sides gave the structures before and after it. Those could stop at 0.05 eV/Å, so either may be a shelf and no true minimum. The saddle's mode hardly changes the reacting Si–H distance, so it's mainly another motion, such as a turn, a slide or an approach to the slab.", "top_above_the_reactants_eV": {"covered": {"rev-vdW-DF2": 0.04, "r²SCAN+rVV10": 0.01, "optB88-vdW": 0.08, "RPBE": 0.13, "range": "0.12 eV, of values near zero (0.07 eV without RPBE)"}}, "top_above_the_free_molecule_eV": {"covered": {"rev-vdW-DF2": -0.88, "r²SCAN+rVV10": -0.98, "optB88-vdW": -0.95, "RPBE": 0.42, "range": "1.40 eV, 173% of their mean size (0.10 eV without RPBE)", "signs": "differ, but only by RPBE's"}, "clean": {"rev-vdW-DF2": -0.61, "r²SCAN+rVV10": -0.71, "optB88-vdW": -0.64, "RPBE": 0.38}}, "top_above_the_products_eV": {"covered": {"rev-vdW-DF2": 1.96, "r²SCAN+rVV10": 2.52, "optB88-vdW": 1.52, "RPBE": 1.61, "range": "1.00 eV, 53% of their mean size (1.00 eV without RPBE)"}, "clean": {"rev-vdW-DF2": 2.07, "r²SCAN+rVV10": 2.48, "optB88-vdW": 1.8, "RPBE": 1.85}}, "reaction_energy_eV": {"covered": {"rev-vdW-DF2": -1.92, "r²SCAN+rVV10": -2.51, "optB88-vdW": -1.43, "RPBE": -1.47, "range": "1.08 eV, 59% of their mean size (1.08 eV without RPBE)", "signs": "agree"}}, "rise_of_the_top_from_the_clean_face_eV": {"rev-vdW-DF2": -0.27, "r²SCAN+rVV10": -0.27, "optB88-vdW": -0.3, "RPBE": 0.04, "range": "0.34 eV, 155% of their mean size (0.03 eV without RPBE)", "signs": "differ, but only by RPBE's"}, "rates": {"about": "By transition-state theory, at kT/h over the highest in free energy of the top and the two sides, with no tunnelling, diffusion or count of equivalent paths. Where two fragments meet, a constant is per site, and is to be multiplied by both coverages. The adsorbate's atoms vibrate harmonically on a rigid slab, with imaginary modes and those under 50 cm⁻¹ raised to that, which understates the entropy of what is loosely bound. They leave out the layer's own vibrations and the entropy of its arrangements.", "°C": [200, 300, 400], "forward": {"rev-vdW-DF2_zero_point_change_to_the_top_eV": 0.01, "rev-vdW-DF2_prefactor_over_the_top_at_300_°C_per_s": "2.7e+12", "log10_rate_constant_per_s": {"rev-vdW-DF2": [11.9, 12.0, 12.1], "r²SCAN+rVV10": [12.2, 12.3, 12.3], "optB88-vdW": [11.5, 11.6, 11.8], "RPBE": [10.9, 11.2, 11.4], "range": [1.3, 1.1, 0.9], "range_without_RPBE": [0.7, 0.7, 0.5]}}, "backward": {"rev-vdW-DF2_zero_point_change_to_the_top_eV": -0.05, "rev-vdW-DF2_prefactor_over_the_top_at_300_°C_per_s": "3.6e+13", "log10_rate_constant_per_s": {"rev-vdW-DF2": [-6.9, -3.2, -0.7], "r²SCAN+rVV10": [-12.8, -8.1, -4.9], "optB88-vdW": [-2.1, 0.7, 2.6], "RPBE": [-3.1, -0.1, 1.9], "range": [10.7, 8.8, 7.5], "range_without_RPBE": [10.7, 8.8, 7.5]}}, "from_the_gas": {"about": "Of an ideal gas that is trapped at every collision, and then either leaves or takes this step, on 15 sites a nm². It assumes a free way to where the path begins, which may be a ready hole in the layer, so the real chance may be orders of magnitude lower.", "collisions_per_site_and_s_at_10_Pa": [8400.0, 7600.0, 7000.0], "log10_chance_per_collision_if_the_way_in_is_free": {"rev-vdW-DF2": [0.0, 0.0, 0.0], "r²SCAN+rVV10": [0.0, 0.0, 0.0], "optB88-vdW": [0.0, 0.0, 0.0], "RPBE": [-10.1, -9.2, -8.5], "range": [10.1, 9.2, 8.5], "range_without_RPBE": [0.0, 0.0, 0.0]}}}, "in_rev-vdW-DF2": {"apart": {"Si3H8*": "H to 1 Ir (×2)", "H*": "H to 1 Ir", "SiH3SiHSiH3*": "Si to 1 Ir; H to 1 Ir (×2); Si to 2 Ir and 1 Si"}, "along_the_path": {"before": {"eV_against_the_top_on_the_structures_mesh": -0.04, "parting_Si5–H7_Å": 1.58, "bonded": "H to 1 Ir (×2)"}, "top": {"eV_against_the_top_on_the_structures_mesh": 0.0, "parting_Si5–H7_Å": 1.61, "bonded": "H to 1 Ir (×2)"}, "after": {"eV_against_the_top_on_the_structures_mesh": -1.96, "parting_Si5–H7_Å": 3.77, "bonded": "Si to 1 Ir; H to 1 Ir (×3); Si to 2 Ir and 1 Si"}}, "at_the_top": {"bonds_to_the_slab_Å": {"H2–Ir(s)": [1.86], "H7–Ir(s)": [1.79]}, "own_bonds_Å": {"Si1–H2": 1.56, "Si1–H3": 1.49, "Si1–H4": 1.49, "Si1–Si5": 2.36, "Si5–H6": 1.49, "Si5–H7": 1.61, "Si5–Si8": 2.36, "Si8–H9": 1.49, "Si8–H10": 1.5, "Si8–H11": 1.49}, "bader_charge_e": 0.35, "bader_charges_e": {"Si1": 1.91, "Si5": 1.06, "Si8": 2.12}, "work_function_eV": {"the_layer_alone": 6.68, "with_it": 5.92}, "wavenumbers_cm-1": "50i 48 60 88 120 153 170 173 227 292 367 410 443 476 508 528 664 697 749 779 827 898 909 914 1018 1633 1831 2143 2167 2177 2197 2204 2218", "to_the_nearest_spectators_Å": ["H6–F(l) 2.20", "Si5–F(l) 2.99", "Si8–F(l) 3.22"], "structure_Å": "Si1 0.00 0.00 2.37; H2 -0.19 0.79 1.04; H3 1.42 0.22 2.73; H4 -0.91 0.67 3.34; Si5 -0.69 -2.26 2.27; H6 -2.16 -2.23 2.46; H7 -0.59 -3.34 1.07; Si8 0.31 -3.48 4.02; H9 1.75 -3.72 3.77; H10 0.14 -2.62 5.23; H11 -0.44 -4.75 4.20; Ir(s) -0.46 1.26 -0.75; Ir(s) -0.02 -3.12 -0.61; F(l) -4.17 -2.43 1.59; F(l) 2.22 -1.97 1.62; F(l) 0.89 -5.55 1.62"}}, "notes": ["The clean face's top is no saddle.", "In RPBE the reactant lies above the free molecule at this structure, so barriers and rates from that state mean little there."], "doubts": ["The barrier to getting through the layer from the gas has no estimate here, and may be what limits this step.", "Some of these results are doubtful; see the notes after them."], "notes_on_the_results": {"doubts": ["In rev-vdW-DF2 2 of 4 starts of Si3H8* didn't stay as they were. The lowest of those became SiH3SiH2SiH2* + H*, 0.50 eV below the given state, which may be short-lived.", "On PET-MAD 23 of 56 starts of Si3H8* broke up, so it may split where it reaches the slab, as most of those starts put it in a ready hole in the layer. Its state is only the lowest that stayed whole.", "SiH3SiHSiH3* is 0.80 eV higher in rev-vdW-DF2 in the lowest pose found with no bond past the usual limit.", "In rev-vdW-DF2 1 of 3 starts of SiH3SiHSiH3* didn't stay as they were. The lowest of those became SiH3SiHSiH2* + H*, 0.06 eV below the given state, which may be short-lived.", "In rev-vdW-DF2 1 of 4 starts of SiH3SiHSiH3* on the clean face didn't stay as they were. The lowest of those became SiH3SiHSiH2* + H*, 0.59 eV above the given state, which may be short-lived."]}, "run_times": ["a search for a fragment's layers with the learned potential PET-MAD (120 atoms): 2,787 s on 16 vCPUs (AMD EPYC).", "anneals by molecular dynamics, and relaxations with a learned potential, and not DFT (104 atoms): 129 s on one shared H100.", "relaxations with a learned potential, and not DFT (104 atoms): 2 s on one shared H100.", "rev-vdW-DF2 relaxation of a slab in our DFT code, 2 runs (104 atoms): 77 to 118 s each on 16 vCPUs (AMD EPYC).", "rev-vdW-DF2 single point on a slab in our DFT code, with a search for lower electronic states, 4 runs (104 to 115 atoms): 55 to 395 s each on 16 vCPUs (AMD EPYC, Intel Xeon).", "a search for a fragment's poses with the learned potential PET-MAD (107 atoms): 722 s on 16 vCPUs (AMD EPYC).", "a search for a step's saddles with the learned potential PET-MAD, 2 runs (107 to 115 atoms): 1,189 to 1,333 s each on 16 vCPUs (AMD EPYC, Intel Xeon).", "a search for a fragment's poses among spectators with the learned potential PET-MAD (115 atoms): 641 s on 16 vCPUs (Intel Xeon).", "rev-vdW-DF2 search for a saddle and its ends in our DFT code, with the learned potential PET-MAD choosing the steps (115 atoms): 699 s on 16 vCPUs (AMD EPYC).", "r²SCAN+rVV10 single point on a slab in our DFT code, with a search for lower electronic states, 2 runs (104 to 115 atoms): 182 to 221 s each on 16 vCPUs (Intel Xeon).", "optB88-vdW single point on a slab in our DFT code, with a search for lower electronic states, 2 runs (104 to 115 atoms): 58 to 79 s each on 16 vCPUs (AMD EPYC, Intel Xeon).", "RPBE single point on a slab in our DFT code, with a search for lower electronic states, 2 runs (104 to 115 atoms): 33 to 82 s each on 16 vCPUs (AMD EPYC, Intel Xeon).", "rev-vdW-DF2 force constants of an adsorbate by finite differences in our DFT code, 2 runs (115 atoms): 1,768 to 2,257 s each on 16 vCPUs (Intel Xeon)."]}